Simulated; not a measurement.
{"formula": "Cu2SO4", "space_group": "C2/c", "property": "infrared spectrum", "method": {"name": "r²SCAN, from the harmonic vibrations at Γ and the Born charges", "program": "dft", "known_error": "In our tests of r²SCAN on 200 measured infrared and Raman lines of 41 crystals, half of the frequencies were within 1.6% and nine in ten within 7%, soft ones worst, but no intensity was compared with a measurement."}, "notes": ["By symmetry, the optical modes are 10Ag + 11Bg, seen in Raman spectra alone; and 9Au + 9Bu, seen in infrared spectra alone.", "Only a few kinds of bond are examined in naming a mode's motion, so it may also stretch others.", "The lines are at their harmonic, transverse frequencies. Stability away from Γ wasn't calculated. Intensities are areas, averaged over directions and for a mole of the formula as it's written. A relative one has the largest as 100, and is null where symmetry forbids the line. Brackets give the direction of the field that is absorbed. Only the main shares of the kinetic energy are given.", "The remaining notes are on the crystal's structure and ground state.", "r²SCAN binds monovalent Cu in oxides too weakly against divalent Cu and the metal, by about 0.1 eV for each Cu atom in our test against measurement. So it makes Cu₂O unstable against CuO and Cu, though the real one is stable.", "r²SCAN puts Cu's and Ag's filled d levels too high, so such a compound's gap is typically 0.8 to 1.5 eV too narrow, and can close."], "structure": {"cell": {"a": 9.125, "b": 4.644, "c": 9.672, "beta": 117.71}, "sites": [["Cu", "8f", 0.2298, 0.047, 0.083], ["S", "4e", 0, 0.9446, 0.25], ["O", "8f", 0.0783, 0.1337, 0.39], ["O", "8f", 0.1266, 0.238, 0.7353]], "relaxed_in": "r²SCAN", "starting_structure": "a calculated one from the Open Quantum Materials Database"}, "values": {"infrared_active_lines": 18, "strongest_line_cm-1": 1051, "its_intensity_km_per_mol": 1183, "total_intensity_km_per_mol": 2985, "highest_polar_longitudinal_frequency_cm-1": 1145, "lines": [{"frequency_cm-1": 56, "symmetry": "Bu (⊥ b)", "relative_intensity": 0, "raman_active": false, "kinetic_energy": "Cu 85%"}, {"frequency_cm-1": 63, "symmetry": "Bg", "relative_intensity": null, "raman_active": true, "kinetic_energy": "Cu 58%, O 32%"}, {"frequency_cm-1": 74, "symmetry": "Au (∥ b)", "relative_intensity": 0, "raman_active": false, "kinetic_energy": "Cu 96%"}, {"frequency_cm-1": 84, "symmetry": "Ag", "relative_intensity": null, "raman_active": true, "kinetic_energy": "Cu 97%"}, {"frequency_cm-1": 86, "symmetry": "Bg", "relative_intensity": null, "raman_active": true, "kinetic_energy": "O 43%, Cu 40%, S 17%"}, {"frequency_cm-1": 102, "symmetry": "Au (∥ b)", "relative_intensity": 4, "raman_active": false, "kinetic_energy": "Cu 66%, O 27%"}, {"frequency_cm-1": 109, "symmetry": "Ag", "relative_intensity": null, "raman_active": true, "kinetic_energy": "O 58%, S 27%, Cu 16%", "motion": "shifts SO₄ groups"}, {"frequency_cm-1": 124, "symmetry": "Bu (⊥ b)", "relative_intensity": 8, "raman_active": false, "kinetic_energy": "Cu 43%, O 41%, S 16%", "motion": "shifts SO₄ groups"}, {"frequency_cm-1": 129, "symmetry": "Bg", "relative_intensity": null, "raman_active": true, "kinetic_energy": "Cu 89%"}, {"frequency_cm-1": 136, "symmetry": "Ag", "relative_intensity": null, "raman_active": true, "kinetic_energy": "Cu 84%"}, {"frequency_cm-1": 137, "symmetry": "Bg", "relative_intensity": null, "raman_active": true, "kinetic_energy": "Cu 55%, O 39%"}, {"frequency_cm-1": 141, "symmetry": "Ag", "relative_intensity": null, "raman_active": true, "kinetic_energy": "Cu 54%, O 45%"}, {"frequency_cm-1": 151, "symmetry": "Bg", "relative_intensity": null, "raman_active": true, "kinetic_energy": "O 74%, Cu 21%", "motion": "turns SO₄ groups"}, {"frequency_cm-1": 154, "symmetry": "Bu (⊥ b)", "relative_intensity": 0, "raman_active": false, "kinetic_energy": "O 86%", "motion": "turns SO₄ groups"}, {"frequency_cm-1": 183, "symmetry": "Au (∥ b)", "relative_intensity": 0, "raman_active": false, "kinetic_energy": "O 71%, Cu 21%", "motion": "turns SO₄ groups"}, {"frequency_cm-1": 283, "symmetry": "Au (∥ b)", "relative_intensity": 2, "raman_active": false, "kinetic_energy": "Cu 49%, O 46%"}, {"frequency_cm-1": 284, "symmetry": "Ag", "relative_intensity": null, "raman_active": true, "kinetic_energy": "O 59%, Cu 40%"}, {"frequency_cm-1": 291, "symmetry": "Bu (⊥ b)", "relative_intensity": 1, "raman_active": false, "kinetic_energy": "O 84%", "motion": "turns SO₄ groups"}, {"frequency_cm-1": 297, "symmetry": "Bg", "relative_intensity": null, "raman_active": true, "kinetic_energy": "O 63%, S 33%", "motion": "shifts SO₄ groups"}, {"frequency_cm-1": 395, "symmetry": "Bg", "relative_intensity": null, "raman_active": true, "kinetic_energy": "O 68%, Cu 28%", "motion": "turns SO₄ groups"}, {"frequency_cm-1": 401, "symmetry": "Bu (⊥ b)", "relative_intensity": 4, "raman_active": false, "kinetic_energy": "O 49%, Cu 35%, S 16%", "motion": "stretches Cu–O"}, {"frequency_cm-1": 459, "symmetry": "Ag", "relative_intensity": null, "raman_active": true, "kinetic_energy": "O 94%", "motion": "bends SO₄ groups"}, {"frequency_cm-1": 461, "symmetry": "Au (∥ b)", "relative_intensity": 0, "raman_active": false, "kinetic_energy": "O 91%", "motion": "bends SO₄ groups"}, {"frequency_cm-1": 512, "symmetry": "Au (∥ b)", "relative_intensity": 0, "raman_active": false, "kinetic_energy": "O 94%", "motion": "bends SO₄ groups"}, {"frequency_cm-1": 522, "symmetry": "Ag", "relative_intensity": null, "raman_active": true, "kinetic_energy": "O 95%", "motion": "bends SO₄ groups"}, {"frequency_cm-1": 552, "symmetry": "Bu (⊥ b)", "relative_intensity": 12, "raman_active": false, "kinetic_energy": "O 76%, S 24%", "motion": "bends SO₄ groups"}, {"frequency_cm-1": 564, "symmetry": "Bg", "relative_intensity": null, "raman_active": true, "kinetic_energy": "O 76%, S 23%", "motion": "bends SO₄ groups"}, {"frequency_cm-1": 627, "symmetry": "Bu (⊥ b)", "relative_intensity": 15, "raman_active": false, "kinetic_energy": "O 80%, S 17%", "motion": "bends SO₄ groups"}, {"frequency_cm-1": 630, "symmetry": "Au (∥ b)", "relative_intensity": 9, "raman_active": false, "kinetic_energy": "O 82%, S 16%", "motion": "bends SO₄ groups"}, {"frequency_cm-1": 634, "symmetry": "Ag", "relative_intensity": null, "raman_active": true, "kinetic_energy": "O 78%, S 17%", "motion": "bends SO₄ groups"}, {"frequency_cm-1": 645, "symmetry": "Bg", "relative_intensity": null, "raman_active": true, "kinetic_energy": "O 82%", "motion": "bends SO₄ groups"}, {"frequency_cm-1": 938, "symmetry": "Au (∥ b)", "relative_intensity": 0, "raman_active": false, "kinetic_energy": "O 99%", "motion": "stretches S–O symmetrically"}, {"frequency_cm-1": 940, "symmetry": "Ag", "relative_intensity": null, "raman_active": true, "kinetic_energy": "O 99%", "motion": "stretches S–O symmetrically"}, {"frequency_cm-1": 1035, "symmetry": "Bu (⊥ b)", "relative_intensity": 53, "raman_active": false, "kinetic_energy": "O 56%, S 44%", "motion": "stretches S–O antisymmetrically"}, {"frequency_cm-1": 1043, "symmetry": "Bg", "relative_intensity": null, "raman_active": true, "kinetic_energy": "O 57%, S 43%", "motion": "stretches S–O antisymmetrically"}, {"frequency_cm-1": 1045, "symmetry": "Au (∥ b)", "relative_intensity": 41, "raman_active": false, "kinetic_energy": "O 58%, S 42%", "motion": "stretches S–O antisymmetrically"}, {"frequency_cm-1": 1051, "symmetry": "Bu (⊥ b)", "relative_intensity": 100, "raman_active": false, "kinetic_energy": "O 56%, S 44%", "motion": "stretches S–O antisymmetrically"}, {"frequency_cm-1": 1052, "symmetry": "Ag", "relative_intensity": null, "raman_active": true, "kinetic_energy": "O 59%, S 41%", "motion": "stretches S–O antisymmetrically"}, {"frequency_cm-1": 1125, "symmetry": "Bg", "relative_intensity": null, "raman_active": true, "kinetic_energy": "O 55%, S 45%", "motion": "stretches S–O antisymmetrically"}]}, "ground_state": {"method": "r²SCAN", "program": "dft", "energy_above_hull_meV_per_atom": 101, "magnetic_order": "none"}, "notes_on_the_results": {"notes": ["The Born charges, as means over directions and each element's atoms, are 1.12 for Cu, 3.47 for S and −1.43 for O. A line's dipole needn't follow from the mean Born charges, since their principal values run from 2.77 to 4.44 for S and from −2.21 to −0.82 for O.", "The remaining notes are on the crystal's structure and ground state.", "Another structure of this formula, one from the Materials Project in space group Fddd, lies 27 meV per atom below the crystal."]}, "run_times": {"this_property": ["r²SCAN DFPT Γ-point phonons, permittivity and Born charges with their ground state (14 atoms, 100 k-points, further k-points of its own for the field's response): 92 s on 16 vCPUs (Intel Xeon)."]}}